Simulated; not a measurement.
{"formula": "YPt2", "space_group": "Fd-3m", "property": "surface energy and work function", "of": {"face": "(1 1 0)", "termination": "half a plane of Pt, with YPt at 1.35 Å beneath it as cut"}, "method": {"name": "r²SCAN on a slab", "program": "dft", "known_error": "In our r²SCAN tests, work functions were 0.2 eV too low on average and up to 0.7 (37 faces of 16 crystals), and five elements' mean surface energies within 21% of measurement; compounds' are untested."}, "notes": ["The surface stress is rough: in our test on one face of a metal, it went from 0.8 to 1.9 N/m with the mesh and the thickness.", "The cut leaves half of one plane on each side, and a face that ends in a whole plane can have very different values.", "The cut breaks 33.9 Y–Pt (3.17 Å), 14.5 Pt–Pt (2.70 Å) and 4.8 Y–Y (3.31 Å) bonds per nm², for the two new faces together.", "The slab is bare and stoichiometric. A learned potential (PET-OMat) chose its cut and starting positions, from which r²SCAN relaxed it. A reconstruction may have been missed, and no other thickness was tried.", "The values leave out spin–orbit coupling.", "The remaining notes are on the crystal's structure and ground state.", "A real form can lie above another if it is made at high pressure or temperature. DFT can also misrank two forms, as r²SCAN puts rutile above anatase, and hcp Co above bcc."], "values": {"surface_energy_J_per_m2": 1.52, "work_function_eV": 4.01, "tensile_surface_stress_averaged_over_directions_N_per_m": 0.5, "outer_atoms_move_out_from_slab_middle_A": {"Pt": -0.22}}, "structure": {"origin_choice": 2, "cell": {"a": 7.647}, "sites": [["Y", "8a", 0.125, 0.125, 0.125], ["Pt", "16d", 0.5, 0.5, 0.5]], "relaxed_in": "r²SCAN", "starting_structure": "a measured one from the Crystallography Open Database", "slab": {"atoms": 30, "thickness_A": 13.5, "surface_cell": {"a": 5.41, "b": 7.65, "gamma": 90.0}}}, "ground_state": {"method": "r²SCAN", "program": "dft", "energy_above_hull_meV_per_atom": 45, "magnetic_order": "none"}, "notes_on_the_results": {"notes": ["Another cut of this face gives 1.6 J/m², as the mean of its two sides.", "The remaining notes are on the crystal's structure and ground state.", "The crystal lies 45 meV per atom above another structure of this formula, one from our own calculations in space group Cmcm."]}, "run_times": {"this_property": ["The learned potential PET-OMat, first guess at the structure, which DFT may not use (6 atoms): 11 s on 4 vCPUs (AMD EPYC).", "The learned potential PET-OMat, screening and relaxations of candidate slabs, 3 runs (at most 112 atoms): from 39 s (1 face) to 3.3 min (7 faces) on 16 vCPUs, summing to 5.0 min.", "r²SCAN relaxation in a fixed cell, 6 runs (cell with vacuum): from 28 s (24 atoms, 49 k-points, 5 steps) to 3.8 min (48 atoms, 28 k-points, 9 steps) on 16 vCPUs (AMD EPYC), summing to 9.1 min.", "r²SCAN single point, 8 runs: from 29 s (24 atoms, 100 k-points, cell with vacuum) to 3.0 min (48 atoms, 60 k-points, cell with vacuum) on 16 vCPUs (AMD EPYC), summing to 9.9 min.", "r²SCAN single point, 2 runs (6 atoms): 38 s (1,500 k-points) and 45 s (1,920 k-points) on 4 vCPUs (AMD EPYC).", "Together these used 6.5 vCPU-hours.", "These runs were for 6 cuts of its faces together."]}}